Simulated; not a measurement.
{"formula": "TaCoPd2", "space_group": "Amm2", "property": "relaxed structure and formation energy", "method": {"name": "r²SCAN", "program": "dft", "known_error": "On magnetic metals in our tests, it missed measured formation enthalpies by 0.08 eV per atom and volumes by 2% on average. Its competing phases and elements may have used any of our builds. Put on one zero, their energies agreed within 0.13 meV per atom in nine of ten, but about one magnetic run in fifty ended in another state."}, "notes": ["A learned potential took the relaxation's first steps, and DFT finished it. No distortion of lower symmetry was looked for, except any that an order of spins or orbitals brings, so the crystal may be unstable against one.", "The values with spin–orbit coupling rest on a further run, with no atom moved and the spins started along c. All the others leave it out.", "The hull is built from a list of measured and predicted phases of these elements, in the same method. Most of those were relaxed by a learned potential and then loosely by DFT, which in a few left the potential's cell as it was.", "In our tests the cohesive energies of 22 transition metals missed by 0.4 eV per atom on average, and a compound carries its elements' errors in proportion.", "The states at the Fermi level are averaged over about 0.1 eV.", "A label such as Ta1 counts that element's sites, in the structure's order.", "Our list of phases has no other structure of this formula, so none was compared.", "r²SCAN puts the magnetic metals Cr, Fe and Co too low in energy beside many of their compounds, so one that has been made can seem unstable, most of all where that element is among its competing phases. In our tests, the formation energies of CoSb, Co₂P, Zr₂Co, HfCo₂, FeGe, FeSi and Cr₃Si lay about 0.1 to 0.2 eV per atom above measured ones, but those of Pt's alloys with Cr or Fe (CrPt₃, FePt, FePt₃ and Fe₃Pt) lay about as far below.", "r²SCAN can give a metal moments that are too large, or that the real one lacks, and can choose the wrong order."], "structure": {"cell": {"a": 4.45, "b": 5.451, "c": 9.444}, "sites": [["Ta", "2a", 0, 0, 0], ["Ta", "2b", 0.5, 0, 0.3297], ["Co", "4d", 0, 0.2528, 0.2479], ["Pd", "2a", 0, 0, 0.4963], ["Pd", "2b", 0.5, 0, 0.8309], ["Pd", "4e", 0.5, 0.2509, 0.5869]], "relaxed_in": "r²SCAN", "before_relaxation": {"source": "a guess, made by putting other elements into another crystal's structure, and relaxing or resizing it with learned potentials", "space_group": "Amm2", "cell": {"a": 4.424, "b": 5.497, "c": 9.355}, "sites": [["Ta", "2a", 0, 0, 0], ["Ta", "2b", 0.5, 0, 0.3209], ["Co", "4d", 0, 0.248, 0.2464], ["Pd", "2a", 0, 0, 0.4945], ["Pd", "2b", 0.5, 0, 0.8259], ["Pd", "4e", 0.5, 0.2492, 0.5798]]}}, "values": {"formation_energy_eV_per_atom": -0.248, "energy_above_hull_meV_per_atom": 108, "cohesive_energy_eV_per_atom": 5.47, "band_gap_eV": 0.0, "states_at_fermi_level_per_eV_per_atom": 0.51, "unenhanced_sommerfeld_coefficient_mJ_per_K2_per_mol_of_atoms": 1.19, "density_g_per_cm3": 13.13, "volume_Å3_per_atom": 14.32, "magnetic_order": "antiferromagnetic", "kind_of_order_is_decided_in_this_method": true, "net_moment_μB_per_formula_unit": 0.0, "formation_energy_with_spin_orbit_eV_per_atom": -0.25, "band_gap_with_spin_orbit_eV": 0.0, "states_at_fermi_level_with_spin_orbit_per_eV_per_atom": 0.51, "dimensions_of_bonding": 3, "is_polar": true, "nearest_neighbours_Å": {"Ta–Pd": 2.66, "Pd–Pd": 2.68, "Co–Pd": 2.69, "Ta–Co": 2.72}, "neighbours": {"Ta1": "4 Co (2 at 2.72 and 2 at 2.74 Å) and 8 Pd (6 at 2.73 and 2 at 2.74 Å) [anticuboctahedron]", "Ta2": "8 Pd (2 at 2.66, 4 at 2.73 and 2 at 2.79 Å) and 4 Co at 2.73 Å [anticuboctahedron]", "Co": "6 Pd (2 at 2.69, 3 at 2.72 and 1 at 2.73 Å), 2 Co at 2.69 and 2.76 Å and 4 Ta (1 at 2.72, 2 at 2.73 and 1 at 2.74 Å) [anticuboctahedron]", "Pd1": "4 Co (2 at 2.72 and 2 at 2.73 Å), 4 Ta at 2.73 Å and 4 Pd at 2.75 Å [anticuboctahedron]", "Pd2": "4 Pd (2 at 2.68 and 2 at 2.77 Å), 4 Co at 2.72 Å and 4 Ta (2 at 2.73 and 2 at 2.74 Å) [anticuboctahedron]", "Pd3": "4 Ta (1 at 2.66, 2 at 2.73 and 1 at 2.79 Å), 6 Pd at 2.68 to 2.77 Å and 2 Co at 2.69 Å [anticuboctahedron]"}, "shortest_distances_of_other_pairs_Å": {"Ta–Ta": 3.83}, "lowest_mixture_of_other_formulas": [{"formula": "TaPd3", "space_group": "I4/mmm", "share_of_atoms": 0.667, "formation_energy_eV_per_atom": -0.481, "structure_is_from": "the Materials Project"}, {"formula": "TaCo", "space_group": "Pm-3m", "share_of_atoms": 0.167, "formation_energy_eV_per_atom": -0.207, "structure_is_from": "the Materials Project"}, {"formula": "Co", "share_of_atoms": 0.167}], "energy_above_that_mixture_meV_per_atom": 108}, "notes_on_the_results": {"notes": ["The formation energy is relative to bcc Ta, ferromagnetic fcc Co (lower in r²SCAN than its usual form) and fcc Pd (ferromagnetic in r²SCAN, unlike the real metal; the moments lower that metal by about 10 meV per Pd atom).", "The relaxed crystal is itself among the listed phases, one built by analogy with a form of TaCoNi₂."]}, "run_times": {"relaxation_and_ground_state": ["The learned potential PET-OMat, first guess at the structure, which DFT may not use (8 atoms): 9 s on 4 vCPUs (AMD EPYC).", "r²SCAN single point, 6 runs (8 atoms): from 17 s (300 k-points, light settings) to 44 s (300 k-points, spin-polarised, light settings) on 4 vCPUs (Intel Xeon), summing to 3.0 min.", "r²SCAN single point, 15 runs (spin-polarised): from 11 s (16 atoms, 160 k-points, light settings) to 60 s (16 atoms, 384 k-points) on 16 vCPUs, summing to 7.7 min.", "r²SCAN relaxation, 5 runs (spin-polarised): from 30 s (8 atoms, 336 k-points, 6 steps) to 62 s (16 atoms, 180 k-points, 6 steps) on 16 vCPUs (Intel Xeon), summing to 3.5 min.", "r²SCAN single point with band energies (16 atoms, 384 k-points, bands at 282 k-points, spin-polarised): 2.4 min on 16 vCPUs (Intel Xeon).", "r²SCAN single point with density of states (16 atoms, 105 k-points, 840-point k-mesh for the density of states, spin-polarised): 82 s on 16 vCPUs (Intel Xeon).", "r²SCAN+SOC single point with density of states (16 atoms, 105 k-points, 840-point k-mesh for the density of states): 1.7 min on 16 vCPUs (AMD EPYC).", "Together these used 4.6 vCPU-hours."]}}